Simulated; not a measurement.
{"formula": "Sr2InRuO6", "space_group": "P2_1/c", "property": "band gap", "method": {"name": "HSE06, without phonons or spin–orbit coupling", "program": "dft", "known_error": "In our one test on a magnet of a 4d or 5d metal HSE06's gap was about 2 eV wider than the measured one, and in 44 magnetic insulators of 3d metals it missed by 0.7 eV on average."}, "notes": ["Whether the gap is direct is judged in the zone of the magnetic cell, which is twice as large as the crystal's primitive cell and folds its bands.", "Excitations within a partly filled d shell can absorb light far below this gap.", "HSE06 with spin–orbit coupling isn't set up here for magnets.", "Spin–orbit coupling, which is left out, may change this gap.", "The remaining notes are on the crystal's structure and ground state.", "r²SCAN can choose the wrong magnetic order, or give one to a crystal that really has none."], "caution": "The crystal's structure or ground state is in some doubt; see the notes after the results.", "structure": {"cell": {"a": 5.689, "b": 5.7, "c": 9.83, "beta": 125.15}, "sites": [["Sr", "4e", 0.2563, 0.0308, 0.7503], ["In", "2a", 0, 0, 0], ["Ru", "2d", 0.5, 0, 0.5], ["O", "4e", 0.1938, 0.0133, 0.262], ["O", "4e", 0.2639, 0.7054, 0.0352], ["O", "4e", 0.3333, 0.2274, 0.0365]], "relaxed_in": "r²SCAN", "starting_structure": "a calculated one from the Alexandria database"}, "values": {"band_gap_eV": 2.63, "gap_type": "indirect, but nearly direct", "least_direct_gap_eV": 2.66, "band_gap_with_spin_orbit_eV": null}, "ground_state": {"method": "r²SCAN", "program": "dft", "energy_above_hull_meV_per_atom": 0, "band_gap_eV": 1.35, "magnetic_order": "antiferromagnetic"}, "notes_on_the_results": {"notes": ["The remaining notes are on the crystal's structure and ground state.", "The ground state leaves out spin–orbit coupling, which is strong on Ru, and can change or remove the moments, and with them the order and any gap."]}, "run_times": {"this_property": ["HSE06 single point with band energies (40 atoms, 16 k-points, bands at 1 k-point, spin-polarised): 78 s on 32 vCPUs (AMD EPYC)."]}}